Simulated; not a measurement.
{"material": "amorphous ZrSiO₄", "defect": "Bi in place of Zr", "method": "These results are calculated by density functional theory, in the hybrid HSE06 unless a key names another functional. The film is modelled by 6 periodic cells, with no surface, which were chosen from 8 for a low energy, a wide gap and few dangling bonds. First the learned potential PET-MAD-S 1.6 quenched them from the melt at about 70 K/ps, with springs to keep hot anions from pairing. r²SCAN then aged each by keeping whichever of over 100 local disturbances lowered it, and r²SCAN+rVV10 relaxed it to zero stress. Plain r²SCAN then relaxed its atoms once more. Each site is a random Zr atom of a cell. The film only relaxes about the defect, and isn't melted or annealed with it, so an impurity that was there during growth may be bonded otherwise. Our plane-wave PAW DFT code relaxed each charge at fixed volume and spin, first in r²SCAN (500 eV) from distorted starts and from the neighbouring charges' structures, and then in HSE06 (450 eV) from the best of those, at Γ. Spin–orbit coupling and zero-point motion are left out. Charged cells have Kumagai and Oba's correction, and vertical levels that of Gake et al., both in our own code, with the film's dielectric constants from perturbation theory in r²SCAN, at Γ in one to three of its cells.", "known_error": "In our tests, mostly on vacancies, H and main-group guests in oxides and nitrides, a site's thermodynamic level in HSE06 moved by 0.05 eV in VASP at the same structures (root mean square), by 0.2 in a cell four times as large, and by 0.2 with 60% more starts, which moved a mean of six sites by 0.1. Most hardly moved, and a few by 1 eV or more. Those starts moved HSE06's vertical levels by 0.4 eV, and formation energies in both HSE06 and r²SCAN by 0.2, apart from two sites in Si₃N₄. Where we compared them, HSE06's gaps of such cells lay from about 1.5 eV under measured ones (SiO₂ and AlN) to about 1 over (Nb₂O₅), so whether a level near an edge is in a real film's gap isn't settled.", "check_against_measurements": "In HSE06, eleven vertical levels in amorphous oxides were 0.9 eV from measured absorption, photoemission and detrapping energies (root mean square), which misses our bar of 0.6, though an absorption also has the attraction that these leave out. The error in a change was 1.2 eV, against 2.1 for predicting none. HSE06's thermodynamic levels in two silicate glasses failed against redox potentials in melts: under 80% of pairs were in order, and changes were worse than predicting none. A melt compensates each charge and these cells don't, and the errors follow the defect's charge, by about 1 eV for each unit.", "definitions": "A level is the Fermi level at which two relaxed charges are equal in energy, whatever barrier lies between them. A vertical level keeps the atoms of its first charge, and has no attraction between electron and hole. Each method's edges are its own highest filled and lowest empty levels of the same cell with nothing added. They can be tail states, and they and the film's own traps can lie on the miscoordinated atoms that a fast quench leaves. U is the level at which a charge gains an electron less that at which it loses one. It is given only at sites where every carrier is on or beside the defect, and the spin on the Bi changes in both steps with no bond between anions made or broken, so its mean needn't be the difference of the mean levels. A carrier counts as spread if under about half of it lies in a sphere of 15 atoms' volume. So small a cell can't hold a shallow, hydrogen-like state. A state with no unpaired electron is spin-restricted. Each method has its own state of each charge, which is the lowest that it found, except that one with a spread carrier has to be 0.7 eV lower to count, and one with a carrier trapped elsewhere 0.5 eV. Charges that weren't tried can be lower, as the film itself can trap further carriers. A bond is any contact within 0.45 Å of the covalent radii's sum that no third atom bridges at over 80°. Formation energies have the Fermi level at the method's own valence edge, and exchange atoms with rhombohedral Bi and ω-Zr. They leave out what the glass itself gained, where undoing the defect shows a gain. If the Bi held all the change, its formal valence would be the charge plus 4. An atom's spin or share is that in its Voronoi cell.", "charges_tried": ["+1", "0", "−1", "−2"], "site": "5 of 6", "place_angstrom": [1.23, 3.14, 3.44], "bonds_of_the_Zr_that_was_there_in_r2scan": "O at 1.94, O at 1.95, O at 2.13, O at 2.20, O at 2.26, O at 2.29, O at 2.56 Å", "the_host_cells_atoms_by_number_of_bonds_in_r2scan": {"O": {"2": 34, "3": 36, "4": 2}, "Si": {"4": 16, "5": 2}, "Zr": {"5": 5, "6": 8, "7": 3, "8": 2}}, "structure_before_relaxing_made_from_the_r2scan_host": {"lattice_angstrom": [[11.803, -0.205, 0.02], [-0.202, 11.29, 0.054], [0.018, 0.055, 11.088]], "positions_angstrom": {"O1": [4.84, 5.66, 4.87], "O2": [3.04, 10.7, 7.77], "O3": [6.92, 8.67, 2.44], "O4": [7.75, 3.06, 1.81], "O5": [8.9, 2.7, 4.24], "O6": [6.62, 10.91, 5.34], "O7": [11.42, 4.5, 10.16], "O8": [1.6, 6.0, 0.35], "O9": [10.36, 0.57, 4.8], "O10": [9.71, 6.46, 0.41], "O11": [6.8, 9.79, 11.01], "O12": [1.65, 3.48, 7.23], "O13": [2.8, 0.0, 2.19], "O14": [5.56, 0.78, 7.35], "O15": [2.53, 6.04, 6.78], "O16": [4.6, 2.65, 2.06], "O17": [0.1, 8.46, 0.09], "O18": [9.66, 9.51, 0.78], "O19": [3.45, 1.85, 8.62], "O20": [-0.08, 5.3, 6.83], "O21": [6.94, 4.26, 6.98], "O22": [9.38, 7.53, 2.69], "O23": [0.31, 4.27, 1.89], "O24": [11.56, 6.36, 2.24], "O25": [3.39, 4.48, 8.83], "O26": [10.3, 9.24, 7.21], "O27": [2.0, 6.81, 2.85], "O28": [7.68, 6.57, 7.93], "O29": [9.44, 4.84, 2.73], "O30": [5.14, 10.77, 2.9], "O31": [6.4, 9.01, 8.49], "O32": [1.45, 2.07, 1.13], "O33": [4.17, 3.37, 6.58], "O34": [1.29, 8.64, 7.42], "O35": [7.67, 7.07, 4.68], "O36": [1.55, 6.72, 8.95], "O37": [10.91, 10.2, 9.64], "O38": [3.96, 11.21, 5.28], "O39": [0.97, 7.35, 5.25], "O40": [2.26, 9.11, 3.93], "O41": [5.67, 1.91, 4.82], "O42": [4.54, 7.78, 3.48], "O43": [0.74, 11.01, 5.52], "O44": [7.66, 1.37, 10.82], "O45": [4.85, 11.05, 9.63], "O46": [0.52, 0.98, 3.12], "O47": [11.47, 2.11, 9.38], "O48": [3.8, 9.2, 0.56], "O49": [2.64, 4.49, 2.29], "O50": [7.05, 4.51, 3.92], "O51": [8.62, 11.03, 8.54], "O52": [10.36, 7.45, 4.99], "O53": [7.32, 6.33, 1.58], "O54": [0.27, 10.95, 0.82], "O55": [6.78, 4.69, 9.61], "O56": [3.39, 8.17, 6.28], "O57": [9.96, 2.01, 0.9], "O58": [9.12, 4.36, 8.5], "O59": [11.32, 9.68, 3.53], "O60": [10.05, 2.44, 6.69], "O61": [8.86, 8.61, 9.33], "O62": [8.16, 0.5, 2.21], "O63": [6.96, 7.34, 10.33], "O64": [5.2, 5.21, 2.16], "O65": [3.73, 7.69, 8.8], "O66": [4.67, 6.9, 11.0], "O67": [8.72, 9.48, 4.32], "O68": [11.48, 2.94, 4.62], "O69": [10.67, 6.86, 8.58], "O70": [4.23, 4.42, 11.19], "O71": [2.75, 2.14, 4.15], "O72": [1.81, 4.79, 4.79], "Si73": [9.73, 9.84, 8.59], "Si74": [7.65, 4.94, 8.26], "Si75": [3.2, 3.25, 7.83], "Si76": [4.25, 0.46, 8.34], "Si77": [2.5, 7.51, 7.68], "Si78": [9.95, 6.15, 1.97], "Si79": [5.6, 0.52, 5.74], "Si80": [1.34, 0.57, 1.73], "Si81": [8.29, 3.77, 3.19], "Si82": [4.1, 4.13, 1.69], "Si83": [11.12, 9.65, 0.08], "Si84": [11.67, -0.24, 4.31], "Si85": [10.16, 2.16, 5.12], "Si86": [7.5, 7.87, 8.85], "Si87": [8.97, 7.92, 4.28], "Si88": [8.39, 1.69, 1.14], "Si89": [1.3, 5.62, 1.9], "Si90": [1.41, 4.88, 6.36], "Zr91": [2.38, 10.02, 6.02], "Zr92": [6.99, 11.2, 9.65], "Zr93": [3.08, 6.81, 4.72], "Zr94": [0.36, 8.09, 3.58], "Zr95": [11.3, 7.53, 6.87], "Zr96": [6.24, 6.6, 3.38], "Zr97": [5.0, 8.76, 10.14], "Zr98": [8.11, 8.26, 0.83], "Zr99": [10.86, 3.55, 8.13], "Zr100": [7.22, 10.44, 3.47], "Zr101": [3.76, 9.4, 2.48], "Zr102": [5.73, 3.96, 5.52], "Zr103": [11.62, 2.78, 11.2], "Zr104": [4.21, 1.22, 3.32], "Zr105": [3.13, 5.95, 10.06], "Zr106": [11.59, 6.54, 10.23], "Zr107": [6.14, 5.48, 0.19], "Bi108": [1.23, 3.14, 3.44]}}, "gap_in_hse06_ev": 5.63, "gap_in_r2scan_ev": 4.43, "levels": [{"charges": "+1/0", "above_valence_edge_in_hse06_ev": 1.83, "below_conduction_edge_in_hse06_ev": 3.8, "above_valence_edge_in_r2scan_ev": 0.98}, {"charges": "0/−1", "above_valence_edge_in_hse06_ev": 1.44, "below_conduction_edge_in_hse06_ev": 4.19, "above_valence_edge_in_r2scan_ev": 0.65}, {"charges": "−1/−2", "above_valence_edge_in_hse06_ev": 5.31, "below_conduction_edge_in_hse06_ev": 0.31, "above_valence_edge_in_r2scan_ev": 4.49}, {"charges": "+1/−1", "above_valence_edge_in_hse06_ev": 1.63, "below_conduction_edge_in_hse06_ev": 4.0, "above_valence_edge_in_r2scan_ev": 0.82}], "vertical_levels": [{"from_charge": "+1", "to_charge": "0", "above_valence_edge_in_hse06_ev": 3.38, "below_conduction_edge_in_hse06_ev": 2.25}, {"from_charge": "0", "to_charge": "+1", "above_valence_edge_in_hse06_ev": 0.03, "below_conduction_edge_in_hse06_ev": 5.6}, {"from_charge": "0", "to_charge": "−1", "above_valence_edge_in_hse06_ev": 2.79, "below_conduction_edge_in_hse06_ev": 2.84}, {"from_charge": "−1", "to_charge": "0", "above_valence_edge_in_hse06_ev": 0.1, "below_conduction_edge_in_hse06_ev": 5.52}, {"from_charge": "−2", "to_charge": "−1", "above_valence_edge_in_hse06_ev": 3.52, "below_conduction_edge_in_hse06_ev": 2.11}], "u_by_charge_in_hse06_ev": {"0": -0.39, "−1": 3.88}, "states_in_hse06": [{"charge": "+1", "unpaired_electrons": 0, "lowest_of_the_charges_tried_at_fermi_levels": "below 1.63 eV", "formation_energy_in_r2scan_ev": 7.61, "correction_included_in_hse06_ev": 0.2, "bonds_of_the_added_Bi": "O at 1.94, O at 1.97, O at 2.02, O at 2.12, O at 2.29, O at 2.36 Å", "unpaired_electrons_tried_in_either_method": [0], "starts": {"HSE06": 1, "r²SCAN": 14}, "largest_force_ev_per_angstrom": 0.046, "relaxed_positions_of_atoms_that_moved_over_0.15_angstrom": {"O8": [1.55, 5.86, 0.38], "O23": [0.32, 4.21, 2.17], "O25": [3.52, 4.56, 8.82], "O32": [1.39, 1.96, 0.83], "O47": [11.3, 2.02, 9.22], "O54": [0.32, 10.79, 0.86], "O60": [9.87, 2.42, 6.66], "O68": [11.54, 2.94, 4.9], "Zr103": [11.56, 2.62, 11.0], "Bi108": [1.26, 3.19, 3.63]}}, {"charge": "0", "unpaired_electrons": 1, "carriers": "on or beside the defect", "formation_energy_in_r2scan_ev": 8.59, "bonds_of_the_added_Bi": "O at 1.99, O at 2.11, O at 2.20, O at 2.23, O at 2.50 Å", "atoms_with_most_spin": [{"atom": "O71", "spin": 0.32, "from_the_added_atom_angstrom": 2.1, "bonds": "Zr at 1.97, Bi at 2.11 Å"}, {"atom": "O23", "spin": 0.26, "from_the_added_atom_angstrom": 2.2, "bonds": "Si at 1.67, Bi at 2.23, Zr at 2.49 Å"}, {"atom": "Bi108", "spin": 0.19}], "other_minima": [{"uncorrected_energy_over_this_in_hse06_ev": 0.09, "unpaired_electrons": 1}], "unpaired_electrons_tried_in_either_method": [1], "starts": {"HSE06": 2, "r²SCAN": 17}, "largest_force_ev_per_angstrom": 0.014, "relaxed_positions_of_atoms_that_moved_over_0.15_angstrom": {"O2": [2.86, 10.95, 7.68], "O6": [6.72, 11.1, 5.32], "O8": [1.2, 6.45, 0.32], "O12": [2.16, 3.36, 7.27], "O14": [5.56, 0.66, 7.44], "O15": [2.64, 6.05, 6.88], "O16": [3.91, 2.98, 2.62], "O17": [-0.21, 8.48, -0.49], "O19": [3.72, 1.87, 8.89], "O20": [0.15, 4.87, 6.93], "O21": [7.31, 4.4, 6.79], "O23": [0.5, 4.24, 1.9], "O25": [3.25, 4.41, 9.35], "O26": [10.3, 9.69, 7.29], "O27": [2.02, 6.57, 2.95], "O28": [7.78, 6.7, 7.89], "O30": [5.16, 10.95, 2.94], "O32": [1.36, 1.81, 0.8], "O33": [4.7, 3.67, 7.2], "O37": [10.66, 10.61, 9.8], "O41": [5.49, 1.99, 5.01], "O43": [0.57, 10.64, 5.45], "O45": [4.7, 10.84, 9.65], "O46": [0.53, 0.82, 3.01], "O48": [3.92, 8.94, 0.71], "O49": [2.77, 4.89, 1.12], "O51": [8.39, 11.18, 8.56], "O54": [0.4, 10.58, 0.86], "O55": [6.9, 4.77, 9.45], "O58": [9.28, 4.53, 8.52], "O59": [11.26, 9.55, 3.38], "O60": [9.93, 2.32, 6.63], "O61": [8.89, 8.75, 9.27], "O64": [5.05, 5.37, 2.2], "O65": [3.61, 7.78, 8.92], "O66": [4.73, 6.63, 10.83], "O69": [10.7, 6.92, 8.17], "O70": [5.06, 3.8, 11.4], "O71": [2.53, 1.66, 4.6], "O72": [2.07, 4.72, 4.94], "Si73": [9.61, 10.14, 8.66], "Si74": [7.82, 5.08, 8.16], "Si75": [3.5, 3.32, 8.2], "Si80": [1.36, 0.44, 1.62], "Si84": [11.63, -0.39, 4.17], "Si89": [1.3, 5.7, 1.76], "Si90": [1.68, 4.73, 6.54], "Zr92": [6.81, 11.21, 9.71], "Zr95": [11.28, 8.06, 6.79], "Zr97": [5.04, 8.6, 10.17], "Zr99": [10.82, 3.43, 8.04], "Zr102": [5.83, 4.04, 5.63], "Zr103": [11.63, 2.69, 11.07], "Zr104": [4.09, 1.22, 3.49], "Zr105": [2.87, 6.06, 10.25], "Zr106": [11.37, 6.5, 9.98], "Zr107": [6.27, 5.33, 0.12], "Bi108": [1.34, 3.11, 3.63]}}, {"charge": "−1", "unpaired_electrons": 0, "carriers": "on or beside the defect", "lowest_of_the_charges_tried_at_fermi_levels": "above 1.63 eV and below 5.31 eV", "formation_energy_in_r2scan_ev": 9.24, "correction_included_in_hse06_ev": 0.04, "bonds_of_the_added_Bi": "O at 2.01, O at 2.21, O at 2.30, O at 2.52 Å", "unpaired_electrons_tried_in_either_method": [0, 2], "starts": {"HSE06": 1, "r²SCAN": 35}, "largest_force_ev_per_angstrom": 0.005, "relaxed_positions_of_atoms_that_moved_over_0.15_angstrom": {"O2": [2.87, 11.05, 7.62], "O6": [6.94, 11.34, 5.31], "O7": [11.55, 4.47, 10.07], "O8": [1.19, 6.44, 0.32], "O9": [10.41, 0.51, 4.66], "O12": [2.24, 3.35, 7.2], "O14": [5.66, 0.63, 7.52], "O15": [2.64, 6.08, 6.9], "O16": [3.89, 2.9, 2.74], "O17": [-0.24, 8.48, -0.46], "O19": [3.77, 1.88, 8.89], "O20": [0.19, 4.82, 6.97], "O21": [7.33, 4.36, 6.82], "O25": [3.14, 4.38, 9.38], "O26": [10.22, 9.75, 7.28], "O27": [2.0, 6.6, 2.94], "O30": [5.17, 10.93, 2.94], "O32": [1.34, 1.83, 0.86], "O33": [4.75, 3.78, 7.31], "O34": [1.36, 8.85, 7.46], "O37": [10.63, 10.59, 9.79], "O38": [4.38, 10.84, 5.37], "O41": [5.4, 1.98, 5.15], "O43": [0.39, 10.33, 5.38], "O44": [7.51, 1.4, 10.85], "O45": [4.65, 10.81, 9.66], "O46": [0.55, 0.73, 3.02], "O48": [3.91, 8.89, 0.68], "O49": [2.75, 4.84, 1.17], "O51": [8.35, 11.19, 8.6], "O54": [0.39, 10.61, 0.81], "O55": [6.92, 4.73, 9.5], "O57": [9.9, 2.08, 0.76], "O58": [9.3, 4.54, 8.54], "O59": [11.17, 9.51, 3.22], "O60": [9.97, 2.28, 6.64], "O64": [5.03, 5.29, 2.24], "O65": [3.61, 7.8, 8.89], "O66": [4.71, 6.58, 10.8], "O69": [10.75, 7.01, 8.12], "O70": [5.01, 3.74, 11.46], "O71": [2.55, 0.86, 4.75], "O72": [2.07, 4.76, 4.93], "Si73": [9.56, 10.13, 8.67], "Si74": [7.82, 5.04, 8.2], "Si75": [3.52, 3.34, 8.22], "Si79": [5.76, 0.51, 5.88], "Si80": [1.38, 0.41, 1.61], "Si83": [10.98, 9.67, 0.03], "Si84": [11.57, -0.48, 4.1], "Si89": [1.27, 5.69, 1.77], "Si90": [1.71, 4.74, 6.52], "Zr91": [2.41, 10.2, 5.9], "Zr92": [6.76, 11.24, 9.71], "Zr95": [11.31, 8.19, 6.74], "Zr97": [5.03, 8.57, 10.15], "Zr99": [10.83, 3.4, 8.06], "Zr102": [5.82, 4.04, 5.68], "Zr104": [4.05, 1.08, 3.63], "Zr105": [2.83, 6.07, 10.24], "Zr106": [11.35, 6.52, 9.93], "Zr107": [6.21, 5.27, 0.16], "Bi108": [1.29, 3.07, 3.58]}}, {"charge": "−2", "unpaired_electrons": 1, "carriers": "on or beside the defect", "lowest_of_the_charges_tried_at_fermi_levels": "above 5.31 eV", "formation_energy_in_r2scan_ev": 13.73, "correction_included_in_hse06_ev": 0.45, "bonds_of_the_added_Bi": "O at 2.03, O at 2.25, O at 2.52 Å", "atoms_with_most_spin": [{"atom": "Bi108", "spin": 0.44}, {"atom": "O23", "spin": 0.11, "from_the_added_atom_angstrom": 2.5, "bonds": "Si at 1.67, Zr at 2.10, Bi at 2.52 Å"}, {"atom": "Si89", "spin": 0.1, "from_the_added_atom_angstrom": 2.9, "bonds": "O at 1.65, O at 1.67, O at 1.71, O at 1.83, O at 1.86 Å"}], "unpaired_electrons_tried_in_either_method": [1], "starts": {"HSE06": 1, "r²SCAN": 32}, "largest_force_ev_per_angstrom": 0.011, "relaxed_positions_of_atoms_that_moved_over_0.15_angstrom": {"O1": [4.92, 5.69, 5.0], "O2": [2.87, 11.04, 7.64], "O5": [8.82, 2.56, 4.14], "O6": [6.94, 11.34, 5.3], "O7": [11.59, 4.46, 9.89], "O8": [1.21, 6.48, 0.35], "O9": [10.44, 0.49, 4.62], "O10": [9.75, 6.29, 0.39], "O12": [2.2, 3.37, 7.32], "O14": [5.66, 0.61, 7.52], "O15": [2.68, 6.09, 6.95], "O16": [3.91, 2.9, 2.77], "O17": [-0.25, 8.47, -0.48], "O19": [3.8, 1.87, 8.92], "O20": [0.2, 4.85, 6.87], "O21": [7.29, 4.36, 6.81], "O22": [9.27, 7.45, 2.62], "O23": [0.23, 4.31, 1.44], "O24": [11.51, 6.31, 2.43], "O25": [3.22, 4.4, 9.43], "O26": [10.24, 9.72, 7.28], "O27": [2.0, 6.61, 2.92], "O30": [5.15, 10.96, 2.96], "O32": [1.31, 1.81, 0.79], "O33": [4.72, 3.74, 7.29], "O34": [1.36, 8.84, 7.47], "O37": [10.63, 10.59, 9.79], "O38": [4.39, 10.78, 5.39], "O41": [5.35, 1.95, 5.16], "O43": [0.38, 10.24, 5.35], "O44": [7.46, 1.39, 10.81], "O45": [4.65, 10.79, 9.66], "O46": [0.56, 0.69, 2.99], "O47": [11.44, 2.04, 9.22], "O48": [3.93, 8.9, 0.7], "O49": [2.72, 4.79, 1.17], "O51": [8.36, 11.17, 8.57], "O54": [0.41, 10.58, 0.79], "O55": [6.89, 4.73, 9.49], "O57": [9.86, 2.04, 0.68], "O58": [9.27, 4.49, 8.5], "O59": [11.17, 9.47, 3.19], "O60": [10.0, 2.3, 6.55], "O64": [5.0, 5.3, 2.24], "O65": [3.62, 7.82, 8.92], "O66": [4.71, 6.59, 10.83], "O68": [11.32, 3.05, 4.47], "O69": [10.75, 6.99, 8.12], "O70": [5.02, 3.72, 11.48], "O71": [2.53, 0.72, 4.83], "O72": [2.24, 4.74, 5.03], "Si73": [9.57, 10.12, 8.66], "Si74": [7.8, 5.03, 8.19], "Si75": [3.53, 3.33, 8.27], "Si79": [5.75, 0.48, 5.87], "Si80": [1.37, 0.42, 1.59], "Si83": [10.98, 9.66, 0.02], "Si84": [11.59, -0.51, 4.06], "Si85": [10.16, 2.08, 4.98], "Si89": [1.21, 5.62, 1.77], "Si90": [1.75, 4.75, 6.58], "Zr91": [2.4, 10.17, 5.91], "Zr92": [6.76, 11.21, 9.68], "Zr95": [11.32, 8.16, 6.73], "Zr97": [5.04, 8.58, 10.17], "Zr99": [10.85, 3.43, 8.0], "Zr101": [3.92, 9.4, 2.53], "Zr102": [5.79, 4.01, 5.66], "Zr104": [3.96, 1.07, 3.66], "Zr105": [2.83, 6.08, 10.28], "Zr106": [11.37, 6.49, 9.92], "Zr107": [6.2, 5.26, 0.16], "Bi108": [1.32, 3.35, 3.5]}}]}